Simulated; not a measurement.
{"formula": "Ba2Pt(OH)8", "space_group": "Pbca", "property": "orbital make-up of the electronic states", "method": {"name": "r²SCAN, with Löwdin's projections of the states", "program": "our DFT code", "known_error": "In our tests on 61 crystals, our DFT code and VASP agreed within 0.05 eV on a centre and 1 point on a share nine times in ten, but another choice of orbitals often changes a share by 10 to 60% of itself, and typically moves a centre by 0.1 eV, or by 0.3 for an early metal's d and 0.7 for a metal's p."}, "notes": ["Our DFT code projects the states on free atoms' orbitals, made orthogonal by Löwdin's method, and our own script averages over energy, so counts and shares are approximate.", "A shell's centre is the mean energy of the middle 80% of its filled states, over all its element's atoms, and its marks are the means around their 10% and 90% points. Its count includes its share of the bonds, so a formally empty shell has one too.", "What a shell has below the lowest energy that is counted, as in the 2s bands of N, O and F, is left out, so its count can be short.", "Energies are from the valence-band top, and states are counted down to −12 eV, or −17 for Ba 5p. A shell may have gaps between its marks, so its centre is a mean and needn't be a level. Weight in a distant band can pull a mark far out, and the centre too.", "The shares of the highest filled and the lowest empty state are means over any states that are degenerate with them. Those within 0.3 eV can differ, since a flatter band nearby can outweigh that state.", "The rest of the states lies in shells that aren't named, such as most elements' outer s, or in no orbital, as between the atoms. Most metals' empty p shells aren't projected on, so their neighbours' counts and shares take in part of that weight.", "The empty d shell of Ba is projected on for the shares, and not for the counts.", "The d shell of Ba is wide enough to take in part of the neighbours' states, so its weight in the filled states can be too high.", "These states are calculated without spin–orbit coupling, which would split Ba 5p and Pt 5d.", "The remaining notes are on the crystal's structure and ground state.", "In our tests on compounds of Rh, Ir, Pd, Pt or Au with oxygen or a halogen, the gap in r²SCAN was typically 30 to 50% narrower than HSE06's, which may itself be too wide."], "structure": {"cell": {"a": 8.633, "b": 8.711, "c": 10.338}, "sites": [["Ba", "8c", 0.2143, 0.2211, 0.2744], ["Pt", "4a", 0, 0, 0], ["O", "8c", 0.0013, 0.7177, 0.4314], ["O", "8c", 0.067, 0.5735, 0.1306], ["O", "8c", 0.0725, 0.5741, 0.674], ["O", "8c", 0.2181, 0.0246, 0.9343], ["H", "8c", 0.0097, 0.5176, 0.7382], ["H", "8c", 0.029, 0.7172, 0.0058], ["H", "8c", 0.0308, 0.0198, 0.5905], ["H", "8c", 0.2162, 0.5421, 0.0105]], "relaxed_in": "r²SCAN", "starting_structure": "a calculated one from the Materials Project"}, "values": {"filled_shells": {"Ba 5p": {"electrons_per_atom": 5.9, "centre_eV": -11.08, "lower_mark_eV": -11.2, "upper_mark_eV": -10.1}, "Pt 5d": {"electrons_per_atom": 7.7, "centre_eV": -3.27, "lower_mark_eV": -6.9, "upper_mark_eV": -0.2}, "O 2p": {"electrons_per_atom": 5.1, "centre_eV": -3.4, "lower_mark_eV": -6.7, "upper_mark_eV": -1.2}, "H 1s": {"electrons_per_atom": 0.3, "centre_eV": -6.12, "lower_mark_eV": -7.5, "upper_mark_eV": -3.5}}, "shares_within_0.3_eV_of_the_valence_band_top_percent": {"O 2p": 49, "Pt 5d": 46, "Ba 5d": 2, "the rest": 3}, "shares_within_0.3_eV_of_the_conduction_band_bottom_percent": {"Pt 5d": 46, "O 2p": 36, "Ba 5d": 6, "H 1s": 2, "the rest": 10}, "shares_of_the_highest_filled_state_percent": {"O 2p": 51, "Pt 5d": 45, "Ba 5d": 2, "the rest": 2}, "shares_of_the_lowest_empty_state_percent": {"Pt 5d": 46, "O 2p": 31, "Ba 5d": 10, "H 1s": 2, "the rest": 12}}, "ground_state": {"method": "r²SCAN", "program": "our DFT code", "energy_above_hull_meV_per_atom": 0, "magnetic_order": "none"}, "notes_on_the_results": {"notes": ["The highest energy at which Ba 5p holds most of the states is −10.94 eV, and the next band begins 3.05 eV above that."]}, "run_times": {"this_property": ["Our DFT code, r²SCAN single point with density of states, 2 runs (76 atoms, 3×3×3 k-mesh, 294-point k-mesh for the density of states): 8.5 to 10 min each on 16 vCPUs (Intel Xeon).", "Of these, the runs added for the analysis of the shells (methods run: r²SCAN) used 2.7 vCPU-hours.", "Of these, the runs added for the analysis of the band edges (methods run: r²SCAN) used 2.3 vCPU-hours.", "A calculation may also rest on runs that weren't added for it."]}}